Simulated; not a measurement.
{"formula": "LaCo2Sn2", "space_group": "P4/nmm", "property": "Mössbauer parameters", "of": {"nucleus": "119Sn"}, "method": {"name": "r²SCAN", "program": "dft", "known_error": "In our tests its isomer shifts missed 27 measured ones by 0.12 mm/s on average, and its splittings were typically a quarter off, and too large for tin(II)."}, "notes": ["The parameters are for atoms at rest. Velocities are for the γ ray of 23.87 keV. The splitting has the sign of eQVzz, for the excited level's tabulated quadrupole moment Q of −132 mb (Stone, IAEA, INDC(NDS)-0833, 2021). A site's number counts its element's sites in the structure's order.", "The hyperfine field rests on the calculated magnetic order, leaves out its orbital and dipolar parts, and isn't given as a value. At Sb in Pd₂MnSb it was 15% too large (Phys. Rev. C 13, OSTI 7362589).", "The isomer shift is against CaSnO₃ or SnO₂, from the density at the nucleus by a straight line that is fitted to the measured shifts of 27 sites. How well it ranks similar crystals hasn't been tested.", "Spin–orbit coupling is left out, which can move the gradients at and beside Sn. In our tests it moved some heavy elements' by next to nothing, and Bi's in Bi₂Se₃ by over half.", "The gradients are those of the magnetic state, whose order, uneven filling of the orbitals or slight distortion can give a site a gradient or an asymmetry that the structure's symmetry forbids.", "The remaining notes are on the crystal's structure and ground state.", "r²SCAN puts the magnetic metals Cr, Fe and Co too low in energy beside many of their compounds, so one that has been made can seem unstable, most of all where that element is among its competing phases.", "r²SCAN can give a metal moments that are too large, or that the real one lacks, and can choose the wrong order."], "caution": "The crystal's structure or ground state is in some doubt; see the notes after the results.", "values": {"sites": {"Sn1": {"isomer_shift_mm_per_s": 1.83, "quadrupole_splitting_mm_per_s": 1.27, "Vzz_1e21_V_per_m2": -15.3, "asymmetry": 0.09, "Vzz_axis": "along c", "contact_hyperfine_field_T": null}, "Sn2": {"isomer_shift_mm_per_s": 1.67, "quadrupole_splitting_mm_per_s": -0.09, "Vzz_1e21_V_per_m2": 1.1, "asymmetry": 0.17, "Vzz_axis": "at 83° to its shortest bond (to Co)", "contact_hyperfine_field_T": null}}, "mean_isomer_shift_mm_per_s": 1.75}, "structure": {"origin_choice": 2, "cell": {"a": 4.522, "c": 10.378}, "sites": [["La", "2c", 0.25, 0.25, 0.2363], ["Co", "2a", 0.75, 0.25, 0], ["Co", "2c", 0.25, 0.25, 0.6267], ["Sn", "2b", 0.75, 0.25, 0.5], ["Sn", "2c", 0.25, 0.25, 0.8754]], "relaxed_in": "r²SCAN", "starting_structure": "a calculated one from the Alexandria database"}, "ground_state": {"method": "r²SCAN", "program": "dft", "energy_above_hull_meV_per_atom": 143, "magnetic_order": "antiferromagnetic"}, "notes_on_the_results": {"notes": ["At Sn1 the calculation gives a contact hyperfine field of size 1.1 T.", "At Sn2 the calculation gives a contact hyperfine field of size 0.3 T.", "By Löwdin's projections, Sn1's valence shell holds 1.44 s and 2.97 p electrons, of which the p orbital along the axis of Vzz holds 1.15 electrons, and the two across it 0.91 each on average; Sn2's valence shell holds 1.42 s and 3.25 p electrons, of which the p orbital along the axis of Vzz holds 1.07 electrons, and the two across it 1.09 each on average. These counts move charge from anions to cations, so they compare only between sites with like neighbours, and to about 0.03 electron. In our tests such counts followed large changes of a gradient, but not always those of about 10%. In a few test crystals an s electron was worth about +3.6 mm/s of shift, and a p electron −0.4.", "The remaining notes are on the crystal's structure and ground state.", "Another structure of this formula, one built by analogy with a form of LaCo₂Ge₂, in space group I4/mmm, lies 13 meV per atom below the crystal.", "In its magnetic order, a distortion strains the crystal by up to 0.8% and shifts atoms by up to 0.02 Å, which is averaged out in the structure that is given."]}, "run_times": {"this_property": ["r²SCAN single point with electric field gradients, 2 runs (20 atoms, spin-polarised): 3.6 min (216 k-points) and 5.4 min (420 k-points) on 16 vCPUs (Intel Xeon).", "r²SCAN single point (20 atoms, 216 k-points, spin-polarised): 4.6 min on 16 vCPUs (Intel Xeon).", "Together these used 3.6 vCPU-hours."]}}